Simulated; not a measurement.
{"formula": "Cu2HgSiTeS3", "space_group": "Cm", "property": "point defect", "of": {"defect": "Cr on Cu's site"}, "method": {"name": "DD-RSH-CAM supercell at one k-point, with the atoms held where r²SCAN left them after a search in PBEsol, and corrected for its size", "program": "VASP 6.6.1, with our DFT code for the band gap and the permittivities, and pydefect 0.10.1 for the correction", "known_error": "Only four levels of V to Ni in semiconductors were checked, which were 0.5 eV from measured ones on average and up to 1.2."}, "notes": ["Charges from +3 to −1 were calculated, in a supercell of 48 atoms whose images lie 10.3 Å apart. There, at one mean-value k-point, away from Γ, VASP relaxed 29 defect structures with PBEsol, and then, with r²SCAN, the best at each charge that the defect held. A relaxation stops, often at its first step in the second functional, once it is predicted to gain under 4 meV more in the first or 8 meV in the second, and that gain is counted. One that runs out of steps may have up to 50 meV left. The size correction (after Kumagai and Oba) uses a static permittivity of 12 to 21 by axis.", "Where Cr has a partly filled d or f shell, its levels are less sure, since its structures and spins come from semilocal functionals, and a hybrid too can misplace such a shell.", "Only the nearest neighbours are listed, so longer bonds may be left out.", "The remaining notes are on the crystal's structure and ground state.", "r²SCAN puts Cu's and Ag's filled d levels too high, so such a compound's gap is typically 0.6 to 1.1 eV too narrow, and can close."], "caution": "Some of these results are doubtful; see the notes after them.", "values": {"host_band_gap_eV": 1.46}, "structure": {"cell": {"a": 8.026, "b": 7.975, "c": 6.559, "beta": 125.86}, "sites": [["Cu", "4b", 0, 0.2242, 0], ["Hg", "2a", 0.4974, 0, 0.4831], ["Si", "2a", 0.9566, 0, 0.454], ["Te", "2a", 0.341, 0, 0.7563], ["S", "2a", 0.8876, 0, 0.7272], ["S", "4b", 0.348, 0.2834, 0.2122]], "relaxed_in": "r²SCAN", "starting_structure": "a calculated one from the Open Quantum Materials Database"}, "ground_state": {"method": "r²SCAN", "program": "our DFT code", "energy_above_hull_meV_per_atom": 91, "magnetic_order": "none"}, "notes_on_the_results": {"notes": ["VASP then ran DD-RSH-CAM on five of the defect's structures and on the perfect cell, with the atoms held. Those are the states that were stable in r²SCAN or might become so, with any other spin that lay lowest in PBEsol but that neither of the two could hold, and the hybrid hasn't tested any other charge. The valence-band top is the perfect cell's highest level, moved by r²SCAN's step from its k-point to the true top, and the gap of 1.5 eV is DD-RSH-CAM's by our DFT code. These values leave out spin–orbit coupling, which hardly changes the ground state's gap. DD-RSH-CAM's share of exact exchange falls from 100% at short range to 10% at long range, which is the inverse of the crystal's electronic permittivity, and is half way between at 0.4 Å. In our tests DD-RSH-CAM gives Cu₂O its measured gap, but makes those of CuCl, CuBr and CuI 0.5 to 0.8 eV too wide.", "As the Fermi level rises through the gap, the defect's charge seems to go from +1 to −1. (+1/−1) isn't settled: at a charge of 0, a further electron may well be held like the one before it, but this method can't show by how much. Whatever that state's energy, the charges +1 and −1 cross 1.42 eV above the valence-band top and 0.03 eV below the conduction-band bottom, so the donor level is at least that deep. The charge of −1 may not be stable at all, since the state at a charge of 0 may lie lower.", "Counting from the valence-band top, the study from r²SCAN's energies, in HSE06's gap of 1.2 eV, has (+1/0) at 0.95 eV; (0/−1) at 1.07 eV. That puts (+1/0) 0.26 eV and (0/−1) 0.14 eV below HSE06's conduction-band bottom.", "At a charge of +1, with four unpaired electrons and 96% of the atoms' spin on one Cr, it has 3 S at 2.38 to 2.45 Å and 1 Te at 2.71 Å, where Cu had 3 S at 2.32 Å and 1 Te at 2.58 Å. At a charge of −1, with four unpaired electrons and 93% of the atoms' spin on one Cr, it has 3 S at 2.39 to 2.55 Å, 1 Hg at 2.72 Å and 1 Te at 2.77 Å, where Cu had 3 S at 2.32 Å and 1 Te at 2.58 Å, and lies 0.4 Å off the site, and one Hg atom has moved 0.9 Å towards the defect's site.", "In DD-RSH-CAM some of the charge is in a band at a charge of +3 and +2, so those are left out.", "At a charge of +1, DD-RSH-CAM leaves a force of 0.8 eV/Å, net of any in the perfect cell, on an atom, so that state might gain up to some tenths of an eV by relaxing.", "These further numbers aren't settled. A state at a charge of +2 isn't counted, since some of the charge is in a band. If it is counted, then by DD-RSH-CAM's own states, at +3, +2, +1, 0 and −1, (+2/+1) lies 0.05 eV above the valence-band top, and (+1/0) lies 0.03 eV inside the conduction band. The energy of so spread a hole depends on the cell. At its one k-point, the perfect crystal's highest filled level lies 0.14 eV below the valence-band top, and the hole gains up to 0.19 eV by exchange with itself."]}, "run_times": {"this_property": ["Our DFT code, r²SCAN DFPT permittivity and Born charges with their ground state (8 atoms, 245 k-points, further k-points of its own for the field's response): 1.7 min on 16 vCPUs (AMD EPYC).", "Our DFT code, RPA@r²SCAN dielectric matrix at one q-point with its ground state (8 atoms, 4 k-points, 710 empty bands, 150 eV screening cutoff): 16 s on 16 vCPUs (Intel Xeon).", "Our DFT code, DD-RSH-CAM single point (8 atoms, 80 k-points): 74 s on 16 vCPUs (AMD EPYC).", "Our DFT code, DD-RSH-CAM's screened stand-in single point with band energies (8 atoms, 80 k-points, bands at 2 k-points): 99 s on 16 vCPUs (Intel Xeon).", "Our DFT code, r²SCAN single point (8 atoms, 60 k-points): 6 s on 4 vCPUs (AMD EPYC 9R45).", "Our DFT code, HSE06 single point with band energies (8 atoms, 80 k-points, bands at 2 k-points): 82 s on 16 vCPUs (Intel Xeon).", "Our DFT code, r²SCAN single point with band energies (8 atoms, 5×5×5 k-mesh, bands at 4 k-points): 12 s on 4 vCPUs (Intel Xeon).", "Our DFT code, r²SCAN DFPT Γ-point phonons, permittivity and Born charges with their ground state (8 atoms, 245 k-points, further k-points of its own for the field's response): 90 s on 16 vCPUs (AMD EPYC).", "pydefect, finite-size charge corrections, 33 runs: 2 to 3 s each on 4 vCPUs, summing to 71 s.", "Its runs, timed or not, include those on the perfect crystal, and the semilocal search for the defect's structures."]}}